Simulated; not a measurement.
{"formula": "CuPO3F", "space_group": "P-1", "property": "refractive index and optical absorption", "method": {"name": "r²SCAN by independent particles, moved to HSE06's gap, without excitons, local fields, phonons or spin–orbit coupling", "program": "dft", "known_error": "We have no test on magnets, and in our tests on 54 other crystals with direct gaps over 1.2 eV, it missed the refractive index measured below the gap by 3% on average."}, "notes": ["The onsets share the error of HSE06's gap. In our tests on nine magnetic oxides of copper, HSE06's gap was always wider than the measured one, by 1.4 eV on average.", "The remaining notes are on the crystal's structure and ground state.", "r²SCAN can choose the wrong magnetic order, or give one to a crystal that really has none."], "caution": "Some of these results are doubtful; see the notes after them.", "values": {"refractive_index_at_long_wavelengths": 1.6, "electronic_permittivity": 2.56, "refractive_index_at_589_nm": 1.62, "refractive_index_at_589_nm_by_polarisation": {"at 35° from c": 1.56, "at 54° from b": 1.61, "at 6° from a": 1.7}, "birefringence_at_long_wavelengths": 0.122, "birefringence_at_589_nm": 0.142, "abbe_number": 31, "onset_of_direct_absorption_at_1_per_μm_eV": 3.95, "onset_above_band_gap_eV": 0.02, "onset_of_direct_absorption_at_10_per_μm_eV": 4.44, "direct_absorption_at_589_nm_per_μm": 0, "efficiency_of_an_ideal_solar_cell_0.5_μm_thick_by_direct_absorption_percent": 0.0}, "structure": {"cell": {"a": 6.141, "b": 9.311, "c": 9.939, "alpha": 62.41, "beta": 73.97, "gamma": 73.97}, "sites": [["Cu", "2i", 0.0047, 0.391, 0.189], ["Cu", "2i", 0.2164, 0.9137, 0.7206], ["Cu", "2i", 0.4384, 0.8418, 0.9895], ["P", "2i", 0.0767, 0.2151, 0.948], ["P", "2i", 0.2729, 0.0269, 0.358], ["P", "2i", 0.45, 0.4601, 0.2367], ["O", "2i", 0.0729, 0.1432, 0.2734], ["O", "2i", 0.0709, 0.3808, 0.9391], ["O", "2i", 0.1366, 0.8606, 0.9453], ["O", "2i", 0.2621, 0.0383, 0.5045], ["O", "2i", 0.2969, 0.0967, 0.9942], ["O", "2i", 0.3076, 0.6428, 0.7604], ["O", "2i", 0.3152, 0.3988, 0.1729], ["O", "2i", 0.4359, 0.6431, 0.1722], ["O", "2i", 0.4956, 0.9501, 0.7511], ["F", "2i", 0.0635, 0.2327, 0.7877], ["F", "2i", 0.2387, 0.8536, 0.3931], ["F", "2i", 0.3401, 0.4104, 0.4103]], "relaxed_in": "r²SCAN", "starting_structure": "a calculated one from the Materials Cloud three-dimensional crystals database, as copied in the data set Massive Atomic Diversity"}, "ground_state": {"method": "r²SCAN", "program": "dft", "energy_above_hull_meV_per_atom": 0, "magnetic_order": "antiferromagnetic"}, "notes_on_the_results": {"notes": ["Every transition is moved up by 2.50 eV, which makes the least direct gap 3.95 eV, as in HSE06. That is also its band gap, to within 0.02 eV.", "The transition across r²SCAN's least direct gap is weak: its Kane energy 2|p|²/m is 0.02 eV, as a mean over polarisations. That is summed over the 2 transitions within about 0.03 eV of the lowest. No transition at that point up to 3.0 eV higher has a mean Kane energy of 1 eV.", "The polarisations' onsets lie close together: their spread, from where one reaches 1 per μm to where all do, is 0.05 eV.", "Up to 11 eV, the mean ε₂, smoothed, has peaks of 1.3 at 4.7 eV, 0.84 at 5.4 eV, 0.64 at 7.4 eV and 0.60 at 8.2 eV.", "The shift exceeds the gap that it corrects, so the strength of the absorption near the edge is uncertain. Where that absorption is strong, the index is uncertain too, even at long wavelengths. In a magnet one shift for all transitions is crude, and those within an ion's own shell, which colour many such crystals, are missing. Local fields, which are strong in a molecule or a molecular ion, would lower the index most along its bonds, and can halve the birefringence.", "The remaining notes are on the crystal's structure and ground state.", "Without a U, the gap in r²SCAN of a compound with moments on an open d shell can be several times too narrow."]}, "run_times": {"this_property": ["HSE06 single point with band energies (72 atoms, 8 k-points, bands at 3 k-points, spin-polarised): 2.4 min on 32 vCPUs (AMD EPYC).", "r²SCAN single point with independent-particle optics (72 atoms, 48 k-points, 207 empty bands, spin-polarised): 42 min on 32 vCPUs (AMD EPYC).", "r²SCAN single point with independent-particle optics (72 atoms, 48 k-points, 1 k-point for the optics, 90 empty bands, spin-polarised): 6.0 min on 16 vCPUs (AMD EPYC).", "Together these used 25 vCPU-hours."]}}